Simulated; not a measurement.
{"formula": "KBiMgS3", "space_group": "P2_1/m", "property": "effective masses", "method": {"name": "r²SCAN+rVV10 without spin–orbit coupling or phonons, as the bare bands' conductivity masses, averaged over each edge's carriers at 300 K", "program": "The DFT code and BoltzTraP2 26.3.1", "known_error": "Without spin–orbit coupling, masses in compounds of Tl, Pb, Bi, Po or At can be far off, and in our tests on two lead chalcogenides were about four times the measured ones or more."}, "notes": ["A carrier's mass is the harmonic mean over directions.", "The distance to the next band is the least at one k-point, among the states within 0.1 eV of the edge.", "Spin–orbit coupling on its heavy atoms can change the masses markedly.", "Coordinates of k are in the reciprocal axes of the conventional cell.", "The remaining notes are on the crystal's structure and ground state.", "Without spin–orbit coupling, the gap in r²SCAN+rVV10 of a compound of Pb, Bi or Po can be far wider than the real one, as it is in PbTe and Bi₂Te₃.", "With spin–orbit coupling a gap in r²SCAN+rVV10 is usually too narrow, so it needn't be nearer the real one than the gap without."], "structure": {"cell": {"a": 8.945, "b": 4.102, "c": 9.373, "beta": 101.71}, "sites": [["K", "2e", 0.1758, 0.25, 0.2143], ["Bi", "2e", 0.6532, 0.25, 0.1381], ["Mg", "2e", 0.0956, 0.25, 0.6014], ["S", "2e", 0.1341, 0.25, 0.8651], ["S", "2e", 0.574, 0.25, 0.857], ["S", "2e", 0.8177, 0.25, 0.4959]], "relaxed_in": "r²SCAN+rVV10", "starting_structure": "a calculated one from the Alexandria database"}, "values": {"electron_mass_mₑ": 0.69, "electron_masses_by_direction_mₑ": {"along b": 0.29, "at 4° from [101]": 1.2, "at 2° from [10−1]": 14}, "electron_density_of_states_mass_mₑ": 1.5, "effective_density_of_conduction_states_at_300_K_per_cm3": 4.7e+19, "conduction_bottom_at": "zone-boundary point k = (0.5, 0, −0.5)", "distance_to_the_next_conduction_band_eV": 0.55, "hole_mass_mₑ": 1.9, "hole_masses_by_direction_mₑ": {"along b": 0.83, "at 2° from [101]": 3.4, "along [10−1]": 16}, "hole_density_of_states_mass_mₑ": 6.5, "effective_density_of_valence_states_at_300_K_per_cm3": 4.1e+20, "valence_top_at": "near k = (0.48, 0.26, −0.48)", "distance_to_the_next_valence_band_eV": 0.0}, "ground_state": {"method": "r²SCAN+rVV10", "program": "dft", "energy_above_hull_meV_per_atom": 82, "magnetic_order": "none"}, "run_times": {"this_property": ["r²SCAN+rVV10 single point with band energies, 6 runs (12 atoms, 30 k-points): from 7 s (bands at 48 k-points) to 21 s (bands at 280 k-points) on 16 vCPUs (Intel Xeon), summing to 93 s.", "r²SCAN+rVV10 single point with band energies (12 atoms, 30 k-points, bands at 1 k-point): 8 s on 4 vCPUs (Intel Xeon).", "BoltzTraP2, band interpolation and Boltzmann transport (12 atoms, 3 bands, 801 irreducible k-points): 37 s on 4 vCPUs (AMD EPYC).", "Together these used 28 vCPU-minutes."]}}